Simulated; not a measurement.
{"subject": "A step of wet etching: the Si–Ge bond of SiHF₂–GeH₃, attacked in water by peracetic acid, as an oxidant, with 3 further water molecules", "context": "The cluster is a free molecule that stands for one site of SiGe, with no lattice to hold it. The etchant is met in mixtures of HF, H₂O₂ and acetic acid. Clusters and etchants are crossed systematically, so this needn't be a workable etch, and one step's rate isn't a film's etch rate.", "cluster_smiles": "F[SiH:1](F)[GeH3:2]", "etchant_smiles": "[OH:3][O:4]C(C)=O", "numbered_atoms": "1 is the centre, 2 leaves it, and 3 or an atom like it attacks, and parts from 4. Protons on N, O, S and halogens are free to move, so the names are of the starting forms.", "total_charge": 0, "method": {"search": "A learned potential (OrbMol-v2), with a correction for the solvent that we fitted to DFT, searched at random for the complexes, intermediates and saddles, with protons passing directly or by way of the other molecules. It kept only paths on which the named etchant breaks the named bond, though a water may bind the centre too, and which leave the cluster's other bonds whole. So an attack by another of the molecules, on another bond or on a capping group may be faster. Most of that search ran on a quicker network that we taught to copy the potential, which then refined the lowest. All structures are closed shells, so no path by way of radicals, or of the solid's own electrons and holes, was searched.", "structures_and_vibrations": "B3LYP-D4 in PySCF, in a C-PCM continuum of water with SMD's radii (but at least 2 Å for metals), then converged the lowest candidates, followed each saddle downhill to both its ends by relaxations in short steps, and gave the vibrations, by differences of its forces. Its basis is def2-SVP on H to F, and def2-TZVP on heavier atoms without the main groups' f functions, with diffuse functions on N, chalcogens and halogens. Every structure, vibration and energy here is from DFT or beyond. ", "energies": "Final energies are single points by PySCF, in the def2-TZVPD basis with density fitting, in SMD's continuum of water at 25 °C, with SMD18's radii for Br and I and at least 2 Å for each metal. Elements past Kr have def2's scalar-relativistic core potentials, and there is no other relativity, no spin–orbit coupling and no counterpoise correction. The second continuum is C-PCM, with 1.2 times the van der Waals radii (1.32 Å for H, and at least 2.4 Å for metals) and no surface tensions. The values in a vacuum are on the same structures. There most ions with two or more negative charges don't bind their last electrons, which only the basis holds in. CCSD(T) is a composite estimate of its basis limit in a vacuum, with ωB97M-V's solvation energy added: Hartree–Fock in quadruple zeta, MP2's correlation extrapolated from triple and quadruple zeta (both by PySCF), and Psi4's DLPNO-CCSD(T) less its local MP2 in triple zeta, with its normal cut-offs, but for a tight one on pairs and looser ones on triples. The bases are jun-cc-pV(n+d)Z for H, B to F and Al to Cl, cc-pwCVnZ for the d block, and aug-cc-pwCVnZ less its highest diffuse shell for the heavier p block, with core potentials from Cu on. The d block's outer cores and the heavier p block's d shells are correlated, and other cores are frozen. On 14 small reactions of ours, the local approximation was 0.014 eV (0.6% of their mean size) from canonical CCSD(T) on average, and at most 0.04 eV (3%), and bound every complex a little too weakly.", "charges_and_bond_orders": "Charges, Wiberg's bond orders (both in intrinsic atomic orbitals) and frontier levels are ωB97M-V's in SMD. Atoms are numbered by their lines in that point's own structure, and angles are in degrees.", "free_energies": "A free energy adds to each method's energy the zero-point and thermal terms of a rigid rotor and harmonic oscillator, with Grimme's free-rotor entropy for soft modes, at 1 mol/L. Each state is the lowest arrangement that was found for it, with no symmetry number or entropy of conformers, so values are for one bond. Changes of conformer and of hydrogen bonds, the moves of protons away from an intermediate's centre or within the reactants' and products' complexes, and a metal's uptake of water are all taken to be fast.", "barriers_and_rates": "The barrier is the largest rise in free energy along the path, from the separate reactants, their complex, or any intermediate that is reached before that rise's top. B3LYP-D4, with estimated thermal terms, judges which minima off the path are so reached. But where such a minimum seemed deep enough to raise the barrier, and its way in lay within about 30 kJ/mol of that top, ωB97M-V at 25 °C settles it for all methods. Every method's barrier is along the path that is lowest by ωB97M-V, which needn't be its own lowest. Rates are Eyring's, with no tunnelling or recrossing. The continuum is that of pure water at 25 °C at every temperature, which is a rough stand-in for a hot or concentrated bath, and its own entropy is counted in the energy. Bringing molecules together costs a gas's entropy here, so a barrier from the separate reactants probably grows too fast with temperature, by roughly 15 kJ/mol in 100 K, and these rates give no reliable activation energy."}, "known_errors": "These calculations missed their check against measurements, in every method. On 31 measured rates of molecules in water, ωB97M-V's barriers are 13 kJ/mol (17%) off on average, which is over a hundredfold in rate. It orders 49 of 53 clearly different pairs of molecules' rates rightly, but its differences are about as far off as the measured ones are large. Against 19 etch rates of Si, Ge and their compounds, each taken as one site's barrier, it's 27 kJ/mol (30%) off, and orders only 16 of 21 clear pairs rightly, so it doesn't predict selectivities. Its 22 activation energies are 30 kJ/mol (51%) too low on average. No molecule tested an oxidation, fluoride's attack on Si, or any bond of Si or Ge but Si–O, and nothing tested HfO₂, ZrO₂, a low-k film or any III–V compound but AlN. For bonds of Ge, ωB97M-V rightly makes SiGe slower than Si in TMAH, but with a barrier 40 kJ/mol (46%) too high. That of Ge in H₂O₂ is 57 (83%) too high, which wrongly makes it slower than Si there, though it really etches far faster. In our oxidations by peroxides, ωB97M-V is on average 14 kJ/mol (about 12% of the barrier) above CCSD(T) at 100 highest saddles whose O–O is over 1.7 Å, by up to 49, but on average level with it at 292 shorter ones. So a barrier with a long O–O is probably too high, and its choice between two mechanisms with unlike O–O lengths is unreliable. The products' complex is the lowest oxidised form that was found, which may lie further steps beyond the last saddle. In our own tests, three new searches in place of the one, with an earlier and less thorough way of following them up, moved 102 barriers by 4 kJ/mol (6%) on average, 13 of them by over 10, and by at most 26. Converging and vibrating the structures again in a triple-zeta basis on every atom moved 21 smaller cases' barriers by 1.2 kJ/mol (1.4%) on average, and by at most 4. The forces leave out the grid's response. Adding it, on a finer grid, moved 34 structures' free energies by 0.3 kJ/mol on average (0.4% of a typical barrier), and by at most 3.", "separate_reactants": {"about": "The zero of every level is the cluster alone at 1 mol/L, and the etchant together with its waters at 1 mol/L, each in the continuum.", "cluster": {"centre": "Si2", "centre's_charge": 1.38, "centre's_neighbours": [{"atoms": "Si2–Ge4", "group": "GeH₃, which leaves", "length_ang": 2.385, "bond_order": 0.95, "charge": 0.19}, {"atoms": "Si2–F1", "group": "F", "length_ang": 1.622, "bond_order": 0.63, "charge": -0.59, "hydrogen_bonds_accepted": 0, "angle_from_the_leaving_atom": 110}, {"atoms": "Si2–F3", "group": "F", "length_ang": 1.622, "bond_order": 0.63, "charge": -0.59, "hydrogen_bonds_accepted": 0, "angle_from_the_leaving_atom": 110}, {"atoms": "Si2–H5", "group": "H", "length_ang": 1.476, "bond_order": 0.88, "charge": -0.18, "angle_from_the_leaving_atom": 119}], "highest_filled_eV": -10.286, "lowest_empty_eV": 1.073}, "etchant_with_its_waters": {"molecules": "C₂H₄O₃ + 3 H₂O", "highest_filled_eV": -11.032}}, "mechanism": "oxidation in several steps", "lowest_path_found": [{"point": "the reactants' complex", "molecules": "C₂H₄O₃ + GeSiH₄F₂ + 3 H₂O", "free_energy_at_25_C_kJ_per_mol": {"ωB97M-V": 23.1, "PBE0-D3(BJ)": 27.9, "r²SCAN-D4": 24.5, "LC-ωPBE-D3(BJ)": 26.3, "ωB97M-V in C-PCM": 26.0}, "energy_without_thermal_terms_by_ωB97M-V_kJ_per_mol": -31.4, "centre": "Si2", "centre's_charge": 1.34, "centre's_neighbours": [{"atoms": "Si2–Ge4", "group": "GeH₃, which leaves", "length_ang": 2.385, "bond_order": 0.95, "charge": 0.19}, {"atoms": "Si2–F1", "group": "F", "length_ang": 1.642, "bond_order": 0.59, "charge": -0.6, "hydrogen_bonds_accepted": 0, "angle_from_the_leaving_atom": 103}, {"atoms": "Si2–F3", "group": "F", "length_ang": 1.623, "bond_order": 0.62, "charge": -0.58, "hydrogen_bonds_accepted": 0, "angle_from_the_leaving_atom": 115}, {"atoms": "Si2–H13", "group": "H", "length_ang": 1.472, "bond_order": 0.88, "charge": -0.18, "angle_from_the_leaving_atom": 122}]}, {"point": "saddle 1", "what": "Between the two ends of its descents, Si2–O5 forms and H24 moves from O5 to O11.", "unstable_mode_per_cm": "432i", "that_mode_mostly_changes": ["O11–H24", "O5–H24"], "free_energy_at_25_C_kJ_per_mol": {"ωB97M-V": 31.4, "PBE0-D3(BJ)": 29.9, "r²SCAN-D4": 22.2, "LC-ωPBE-D3(BJ)": 30.1, "ωB97M-V in C-PCM": 35.2}, "energy_without_thermal_terms_by_ωB97M-V_kJ_per_mol": -16.7, "centre": "Si2", "centre's_charge": 1.34, "centre's_neighbours": [{"atoms": "Si2–Ge4", "group": "GeH₃, which leaves", "length_ang": 2.39, "bond_order": 0.93, "charge": 0.16}, {"atoms": "Si2–F1", "group": "F", "length_ang": 1.68, "bond_order": 0.53, "charge": -0.64, "hydrogen_bonds_accepted": 0, "angle_from_the_leaving_atom": 97}, {"atoms": "Si2–F3", "group": "F", "length_ang": 1.639, "bond_order": 0.6, "charge": -0.6, "hydrogen_bonds_accepted": 0, "angle_from_the_leaving_atom": 117}, {"atoms": "Si2–O5", "group": "OH(O)", "length_ang": 2.067, "bond_order": 0.31, "charge": -0.41, "hydrogen_bonds_accepted": 0, "angle_from_the_leaving_atom": 89}, {"atoms": "Si2–H13", "group": "H", "length_ang": 1.477, "bond_order": 0.85, "charge": -0.2, "angle_from_the_leaving_atom": 125}], "other_changing_bonds": [{"atoms": "O5–H24", "length_ang": 1.191, "bond_order": 0.43}, {"atoms": "O11–H24", "length_ang": 1.222, "bond_order": 0.4}]}, {"point": "intermediate 1", "what": "an adduct", "molecules": "GeSiC₂H₇O₃F₂⁻ + H₃O⁺ + 2 H₂O", "free_energy_at_25_C_kJ_per_mol": {"ωB97M-V": 29.1, "PBE0-D3(BJ)": 26.7, "r²SCAN-D4": 17.5, "LC-ωPBE-D3(BJ)": 32.2, "ωB97M-V in C-PCM": 42.7}, "energy_without_thermal_terms_by_ωB97M-V_kJ_per_mol": -30.3, "centre": "Si2", "centre's_charge": 1.35, "centre's_neighbours": [{"atoms": "Si2–Ge4", "group": "GeH₃, which leaves", "length_ang": 2.414, "bond_order": 0.86, "charge": 0.14}, {"atoms": "Si2–F1", "group": "F", "length_ang": 1.718, "bond_order": 0.47, "charge": -0.66, "hydrogen_bonds_accepted": 0, "angle_from_the_leaving_atom": 89}, {"atoms": "Si2–F3", "group": "F", "length_ang": 1.673, "bond_order": 0.55, "charge": -0.59, "hydrogen_bonds_accepted": 1, "angle_from_the_leaving_atom": 119}, {"atoms": "Si2–O5", "group": "O(O)", "length_ang": 1.816, "bond_order": 0.5, "charge": -0.55, "hydrogen_bonds_accepted": 0, "angle_from_the_leaving_atom": 84}, {"atoms": "Si2–H13", "group": "H", "length_ang": 1.479, "bond_order": 0.86, "charge": -0.21, "angle_from_the_leaving_atom": 129}]}, {"point": "saddle 2", "what": "Between the two ends of its descents, Ge4–O5 forms, Si2–Ge4 breaks, O5–O6 breaks and H23 moves from O11 to O9.", "unstable_mode_per_cm": "387i", "that_mode_mostly_changes": ["O5–O6", "Ge4–O5"], "free_energy_at_25_C_kJ_per_mol": {"ωB97M-V": 48.9, "PBE0-D3(BJ)": 40.3, "r²SCAN-D4": 11.1, "LC-ωPBE-D3(BJ)": 64.1, "ωB97M-V in C-PCM": 60.7}, "energy_without_thermal_terms_by_ωB97M-V_kJ_per_mol": -5.9, "centre": "Si2", "centre's_charge": 1.41, "centre's_neighbours": [{"atoms": "Si2–Ge4", "group": "GeH₃, which leaves", "length_ang": 2.486, "bond_order": 0.72, "charge": 0.14}, {"atoms": "Si2–F1", "group": "F", "length_ang": 1.713, "bond_order": 0.48, "charge": -0.62, "hydrogen_bonds_accepted": 1, "angle_from_the_leaving_atom": 86}, {"atoms": "Si2–F3", "group": "F", "length_ang": 1.66, "bond_order": 0.57, "charge": -0.61, "hydrogen_bonds_accepted": 0, "angle_from_the_leaving_atom": 142}, {"atoms": "Si2–O5", "group": "O(O)", "length_ang": 1.732, "bond_order": 0.61, "charge": -0.55, "hydrogen_bonds_accepted": 0, "angle_from_the_leaving_atom": 75}, {"atoms": "Si2–H13", "group": "H", "length_ang": 1.475, "bond_order": 0.86, "charge": -0.21, "angle_from_the_leaving_atom": 112}], "other_changing_bonds": [{"atoms": "Ge4–O5", "length_ang": 2.643, "bond_order": 0.14}, {"atoms": "O5–O6", "length_ang": 1.594, "bond_order": 0.77}]}, {"point": "the products' complex", "molecules": "GeSiH₄OF₂ + C₂H₄O₂ + 3 H₂O", "free_energy_at_25_C_kJ_per_mol": {"ωB97M-V": -458.9, "PBE0-D3(BJ)": -439.4, "r²SCAN-D4": -445.6, "LC-ωPBE-D3(BJ)": -454.4, "ωB97M-V in C-PCM": -446.9}, "energy_without_thermal_terms_by_ωB97M-V_kJ_per_mol": -520.4, "centre": "Si2", "centre's_charge": 1.78, "centre's_neighbours": [{"atoms": "Si2–Ge4", "group": "GeH₃(O), which leaves", "length_ang": 3.231, "bond_order": 0, "charge": 0.83}, {"atoms": "Si2–F1", "group": "F", "length_ang": 1.611, "bond_order": 0.63, "charge": -0.58, "hydrogen_bonds_accepted": 0}, {"atoms": "Si2–F3", "group": "F", "length_ang": 1.608, "bond_order": 0.63, "charge": -0.58, "hydrogen_bonds_accepted": 0}, {"atoms": "Si2–O5", "group": "O(Ge)", "length_ang": 1.598, "bond_order": 0.84, "charge": -0.97, "hydrogen_bonds_accepted": 1}, {"atoms": "Si2–H13", "group": "H", "length_ang": 1.456, "bond_order": 0.86, "charge": -0.19}]}], "barrier": {"at_25_C_kJ_per_mol": {"ωB97M-V": 48.9, "PBE0-D3(BJ)": 40.3, "r²SCAN-D4": 24.5, "LC-ωPBE-D3(BJ)": 64.1, "ωB97M-V in C-PCM": 60.7}, "range_over_the_methods_kJ_per_mol": 39.6, "that_range_as_percent_of_ωB97M-V's_barrier": 81, "by_ωB97M-V_it_runs": "from the separate reactants to saddle 2", "its_parts_by_ωB97M-V_kJ_per_mol": {"energy_in_a_vacuum": 23.1, "the_continuum": -29.0, "zero_point_energy": 1.4, "thermal_enthalpy": 0.5, "minus_T_times_entropy": 52.9}, "the_same_rise_by_the_structures'_B3LYP-D4_kJ_per_mol": 38.3}, "rates": [{"celsius": 25, "barrier_by_ωB97M-V_kJ_per_mol": 48.9, "log10_of_the_rate_per_second_with_1_mol_per_L_of_etchant": {"ωB97M-V": 4.2, "PBE0-D3(BJ)": 5.7, "r²SCAN-D4": 8.5, "LC-ωPBE-D3(BJ)": 1.6, "ωB97M-V in C-PCM": 2.2}, "log10_of_the_dilute_rate_constant_from_the_separate_reactants_by_ωB97M-V_L_per_mol_s": 4.2}, {"celsius": 80, "barrier_by_ωB97M-V_kJ_per_mol": 59.1, "log10_of_the_rate_per_second_with_1_mol_per_L_of_etchant": {"ωB97M-V": 4.1, "PBE0-D3(BJ)": 5.4, "r²SCAN-D4": 7.9, "LC-ωPBE-D3(BJ)": 1.9, "ωB97M-V in C-PCM": 2.4}}], "net_reaction": {"about": "That bond's reaction with the neutral reagent, between separate molecules in the continuum with no explicit water, each at 1 mol/L but for water, which is pure. The path's own products may differ from these, as by taking up water. Against eight measured equilibria, ωB97M-V's net reactions are 28 kJ/mol (109%) too favourable for the four in which HF replaces a borate's OH, and 6 (47%) off on average for the rest.", "smiles": "CC(=O)OO + F[SiH](F)[GeH3] >> CC(=O)O + F[SiH](F)[O][GeH3]", "free_energy_at_25_C_kJ_per_mol": {"ωB97M-V": -483.2, "PBE0-D3(BJ)": -460.5, "r²SCAN-D4": -465.4, "LC-ωPBE-D3(BJ)": -477.2, "CCSD(T)": -488.7, "ωB97M-V in C-PCM": -479.6}, "energy_without_thermal_terms_by_ωB97M-V_kJ_per_mol": -491.1}, "starts_in_the_search": 7517, "series": ["Si–GeH₃, with H or F on the centre, in which what changes is the number of F groups on the centre", "SiHF₂–GeH₃ with each etchant"], "structures_ang": {"the separate cluster": ["F -2.198 0.396 0.421", "Si -0.675 0.909 0.205", "F -0.264 1.556 1.635", "Ge 0.748 -0.937 -0.296", "H -0.744 2.029 -0.755", "H 2.191 -0.422 -0.421", "H 0.292 -1.558 -1.626", "H 0.650 -1.973 0.837"], "the reactants' complex": ["F -2.477 1.390 2.306", "Si -1.556 1.429 0.948", "F -1.396 -0.162 0.668", "Ge 0.421 2.547 1.677", "O 1.846 -0.234 -0.863", "O 1.673 -0.415 0.544", "C 1.083 -1.587 0.867", "C 0.990 -1.728 2.355", "O 0.712 -2.404 0.050", "O -0.053 -2.386 -2.643", "O -0.214 1.321 -1.327", "O -1.641 -0.194 -3.001", "H -2.464 2.015 -0.051", "H -0.010 3.944 2.170", "H 1.017 1.776 2.869", "H 1.475 2.706 0.575", "H 1.083 0.396 -1.077", "H 1.782 -2.421 2.681", "H 0.017 -2.172 2.605", "H 1.119 -0.766 2.865", "H 0.714 -2.326 -3.232", "H 0.317 -2.317 -1.736", "H -0.015 2.184 -1.722", "H -0.791 0.836 -1.982", "H -1.111 -1.025 -2.894", "H -2.521 -0.406 -2.654"], "saddle 1": ["F 3.352 -1.141 -2.076", "Si 2.069 -0.442 -1.247", "F 2.647 1.087 -1.365", "Ge 2.411 -1.557 0.839", "O 0.353 0.413 -0.475", "O 0.503 1.309 0.629", "C -0.253 0.948 1.693", "C -0.002 1.867 2.847", "O -0.999 -0.008 1.689", "O -2.861 -0.471 -2.271", "O -1.213 1.505 -1.950", "O -1.689 -1.899 -0.290", "H 1.035 -0.805 -2.237", "H 2.204 -0.639 2.058", "H 3.840 -2.136 0.909", "H 1.415 -2.729 0.957", "H -0.793 1.737 -2.794", "H 0.443 2.817 2.527", "H -0.946 2.037 3.381", "H 0.698 1.356 3.529", "H -3.775 -0.259 -2.026", "H -1.905 0.786 -2.147", "H -2.268 -2.476 0.230", "H -0.390 0.974 -1.218", "H -1.361 -1.226 0.347", "H -2.516 -1.046 -1.536"], "intermediate 1": ["F 0.545 -3.220 1.795", "Si 0.576 -2.069 0.520", "F 1.373 -0.980 1.509", "Ge -1.838 -2.091 0.495", "O 0.398 -0.816 -0.783", "O 1.695 -0.487 -1.368", "C 1.957 0.816 -1.411", "C 3.276 1.089 -2.069", "O 1.213 1.688 -0.982", "O -3.115 1.402 -0.498", "O -0.853 2.005 0.553", "O -0.427 0.762 2.742", "H 1.526 -2.871 -0.281", "H -2.394 -1.431 1.780", "H -2.525 -1.391 -0.703", "H -2.353 -3.549 0.494", "H -1.181 0.187 2.954", "H 3.881 1.707 -1.390", "H 3.087 1.671 -2.984", "H 3.810 0.165 -2.321", "H -3.150 0.446 -0.679", "H -1.742 1.738 0.120", "H -0.093 1.760 -0.064", "H -0.725 1.493 1.438", "H 0.292 0.147 2.496", "H -3.235 1.828 -1.363"], "saddle 2": ["F 0.311 -2.114 2.281", "Si 0.678 -1.833 0.632", "F 1.830 -0.734 1.104", "Ge -1.767 -2.053 0.239", "O 0.400 -1.037 -0.881", "O 1.712 -0.566 -1.652", "C 1.929 0.727 -1.567", "C 3.186 1.139 -2.286", "O 1.218 1.531 -0.967", "O -2.986 1.392 -0.451", "O -0.729 1.754 0.714", "O -0.547 0.523 2.981", "H 1.415 -3.068 0.303", "H -2.542 -1.287 1.338", "H -2.392 -1.643 -1.114", "H -2.088 -3.559 0.435", "H -1.413 0.541 3.420", "H 3.941 1.383 -1.521", "H 2.980 2.048 -2.869", "H 3.572 0.344 -2.935", "H -3.036 0.546 -0.928", "H -1.623 1.565 0.251", "H 0.026 1.523 0.079", "H -0.658 1.225 1.587", "H -0.303 -0.422 2.941", "H -3.115 2.073 -1.132"], "the products' complex": ["F 2.340 -2.093 -2.053", "Si 1.679 -0.983 -1.089", "F 2.916 -0.494 -0.187", "Ge 0.374 -2.767 1.268", "O 0.532 -1.639 -0.191", "O 0.645 1.689 0.606", "C -0.207 1.213 1.495", "C 0.444 0.762 2.770", "O -1.419 1.160 1.291", "O -2.062 -0.625 -0.822", "O -0.314 2.734 -1.567", "O -1.544 0.836 -3.062", "H 1.207 0.113 -1.924", "H 1.665 -2.586 2.072", "H 0.217 -4.165 0.662", "H -0.880 -2.250 1.972", "H -0.768 2.074 -2.155", "H 1.307 0.120 2.544", "H -0.275 0.227 3.401", "H 0.821 1.647 3.307", "H -2.010 0.079 -0.144", "H -1.230 -1.118 -0.676", "H -1.753 0.233 -2.303", "H 0.185 2.058 -0.226", "H -0.976 3.421 -1.392", "H -0.894 0.355 -3.596"]}, "run_times": ["search by a learned potential (OrbMol-v2) plus a model of solvation (26 atoms): 532 s on 32 vCPUs (Intel Xeon).", "convergence of saddles, with the descents to their ends, by B3LYP-D4 in C-PCM water, in PySCF, 2 runs (26 atoms): 725 to 965 s each on 8 vCPUs (AMD EPYC).", "relaxation of the lowest candidates by B3LYP-D4 in C-PCM water, in PySCF, 3 runs (26 atoms): 455 to 539 s each on 8 vCPUs (AMD EPYC).", "vibrations by B3LYP-D4 in C-PCM water, in PySCF, 6 runs (18 to 26 atoms): 214 to 1,106 s each on 16 vCPUs (AMD EPYC).", "search by a learned potential (OrbMol-v2) plus a model of solvation, 4 runs (8 to 9 atoms): 22 to 279 s each on 4 vCPUs (AMD EPYC).", "relaxation of the lowest candidates by B3LYP-D4 in C-PCM water, in PySCF, 5 runs (8 to 18 atoms): 19 to 246 s each on 4 vCPUs (AMD EPYC, Intel Xeon).", "vibrations by B3LYP-D4 in C-PCM water, in PySCF, 4 runs (8 to 9 atoms): 50 to 151 s each on 4 vCPUs (AMD EPYC).", "search by a learned potential (OrbMol-v2) plus a model of solvation (18 atoms): 634 s on 16 vCPUs (AMD EPYC).", "def2-TZVPD single points in PySCF, in four functionals in SMD water, and in ωB97M-V also in C-PCM and a vacuum, 5 runs (26 atoms): 564 to 716 s each on 8 vCPUs (AMD EPYC).", "def2-TZVPD single points in PySCF, in four functionals in SMD water, and in ωB97M-V also in C-PCM and a vacuum, 5 runs (8 to 18 atoms): 44 to 325 s each on 4 vCPUs (AMD EPYC, Intel Xeon)."]}